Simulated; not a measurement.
{"formula": "FePd2Pt5", "space_group": "I4/mmm", "property": "relaxed structure and formation energy", "method": {"name": "r²SCAN", "program": "our DFT code", "known_error": "On magnetic metals in our tests, it missed measured formation enthalpies by 0.08 eV per atom and volumes by 2% on average. Its competing phases and elements may have used one too. Put on one zero, their energies agreed within 0.13 meV per atom in nine of ten, but about one magnetic run in fifty ended in another state."}, "notes": ["A learned potential took the relaxation's first steps, and DFT finished it. No distortion of lower symmetry was looked for, except any that an order of spins or orbitals brings, so the crystal may be unstable against one.", "The values with spin–orbit coupling rest on a further run, with no atom moved and the spins started along c. All the others leave it out. In our tests on six compounds, our DFT code and VASP differed by 0.01 eV per atom on average in the coupling's effect on the formation energy.", "The hull is built from a list of measured and predicted phases of these elements, in the same method. Most of those were relaxed by a learned potential and then loosely by DFT, which in a few left the potential's cell as it was.", "In our tests the cohesive energies of 22 transition metals missed by 0.4 eV per atom on average, and a compound carries its elements' errors in proportion.", "The states at the Fermi level are averaged over about 0.1 eV.", "A label such as Pt1 counts that element's sites, in the structure's order.", "The formation energy is relative to ferromagnetic bcc Fe, fcc Pd (ferromagnetic in r²SCAN, unlike the real metal; the moments lower that metal by about 10 meV per Pd atom) and fcc Pt.", "Our list of phases has no other structure of this formula, so none was compared.", "r²SCAN puts the magnetic metals Cr, Fe and Co too low in energy beside many of their compounds, so one that has been made can seem unstable, most of all where that element is among its competing phases. In our tests, the formation energies of CoSb, Co₂P, Zr₂Co, HfCo₂, FeGe, FeSi and Cr₃Si lay about 0.1 to 0.2 eV per atom above measured ones, but those of Pt's alloys with Cr or Fe (CrPt₃, FePt, FePt₃ and Fe₃Pt) lay about as far below.", "r²SCAN can give a metal moments that are too large, or that the real one lacks, and can choose the wrong order."], "values": {"formation_energy_eV_per_atom": -0.192, "energy_above_hull_meV_per_atom": 0, "cohesive_energy_eV_per_atom": 5.35, "band_gap_eV": 0.0, "states_at_fermi_level_per_eV_per_atom": 0.79, "unenhanced_sommerfeld_coefficient_mJ_per_K2_per_mol_of_atoms": 1.85, "density_g_per_cm3": 17.33, "volume_Å3_per_atom": 14.9, "magnetic_order": "ferromagnetic", "kind_of_order_is_decided_in_this_method": true, "net_moment_μB_per_formula_unit": 5.96, "formation_energy_with_spin_orbit_eV_per_atom": -0.181, "band_gap_with_spin_orbit_eV": 0.0, "states_at_fermi_level_with_spin_orbit_per_eV_per_atom": 0.83, "dimensions_of_bonding": 3, "is_polar": false, "nearest_neighbours_Å": {"Fe–Pt": 2.71, "Pt–Pt": 2.71, "Pd–Pd": 2.76}, "neighbours": {"Fe": "12 Pt (8 at 2.71 and 4 at 2.76 Å) [cuboctahedron]", "Pd": "4 Pd at 2.76 Å and 8 Pt (4 at 2.78 and 4 at 2.84 Å) [cuboctahedron]", "Pt1": "8 Pt at 2.71 Å and 4 Fe at 2.76 Å [cuboctahedron]", "Pt2": "2 Fe at 2.71 Å, 6 Pt (2 at 2.71 and 4 at 2.76 Å) and 4 Pd (2 at 2.78 and 2 at 2.84 Å) [cuboctahedron]"}, "shortest_distances_of_other_pairs_Å": {"Fe–Fe": 3.91, "Fe–Pd": 3.94}, "lowest_mixture_of_other_formulas": [{"formula": "FePd3Pt4", "space_group": "I4/mmm", "share_of_atoms": 0.5, "formation_energy_eV_per_atom": -0.173, "structure_is_from": "Alexandria"}, {"formula": "FePdPt6", "space_group": "P4/mmm", "share_of_atoms": 0.5, "formation_energy_eV_per_atom": -0.187, "structure_is_by_analogy": true}], "energy_above_that_mixture_meV_per_atom": -12}, "structure": {"cell": {"a": 3.906, "c": 15.62}, "sites": [["Fe", "2a", 0, 0, 0], ["Pd", "4e", 0, 0, 0.2524], ["Pt", "2b", 0, 0, 0.5], ["Pt", "8g", 0, 0.5, 0.1207]], "relaxed_in": "r²SCAN", "before_relaxation": {"source": "a calculated one from the Alexandria database", "space_group": "I4/mmm", "cell": {"a": 3.934, "c": 15.764}, "sites": [["Fe", "2a", 0, 0, 0], ["Pd", "4e", 0, 0, 0.2523], ["Pt", "2b", 0, 0, 0.5], ["Pt", "8g", 0, 0.5, 0.1205]]}}, "notes_on_the_results": {"notes": ["The relaxed crystal is itself among the listed phases, one from Alexandria."]}, "run_times": {"relaxation_and_ground_state": ["The learned potential PET-OMat, first guess at the structure, which DFT may not use (8 atoms): 10 s on 4 vCPUs (AMD EPYC).", "Our DFT code, r²SCAN single point, 11 runs: from 9 s (8 atoms, 392 k-points, spin-polarised, light settings) to 2.0 min (32 atoms, 196 k-points, spin-polarised) on 4 vCPUs, summing to 5.6 min.", "Our DFT code, r²SCAN single point, 2 runs (16 atoms, spin-polarised, light settings): 14 s (200 k-points) and 25 s (288 k-points) on 16 vCPUs (AMD EPYC).", "Our DFT code, r²SCAN relaxation (8 atoms, 400 k-points, spin-polarised, 4 steps): 11 s on 16 vCPUs (AMD EPYC).", "Our DFT code, r²SCAN relaxation, 3 runs (spin-polarised): from 4 s (16 atoms, 196 k-points, 4 steps) to 6 s (32 atoms, 196 k-points, 5 steps) on one H100 GPU, summing to 14 s.", "Our DFT code, r²SCAN relaxation (16 atoms, 392 k-points, spin-polarised, 5 steps): 74 s on 4 vCPUs (Intel Xeon 6975P-C).", "Our DFT code, r²SCAN single point (8 atoms, 400 k-points, spin-polarised, light settings): 34 s on 4 vCPUs (Intel Xeon 6975P-C).", "Our DFT code, r²SCAN single point with band energies (8 atoms, 784 k-points, bands at 172 k-points, spin-polarised): 38 s on 4 vCPUs (Intel Xeon 6975P-C).", "Our DFT code, r²SCAN single point with density of states (8 atoms, 144 k-points, 1,152-point k-mesh for the density of states, spin-polarised): 16 s on 4 vCPUs (AMD EPYC 9R45).", "Our DFT code, r²SCAN+SOC single point with density of states (8 atoms, 144 k-points, 1,152-point k-mesh for the density of states): 2.8 min on 4 vCPUs (AMD EPYC).", "Together these used 58 vCPU-minutes and 14 s of an H100."]}}